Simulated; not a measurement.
{"formula": "PaVO4F", "space_group": "C2/m", "property": "Bader charges", "method": {"name": "r²SCAN, with Bader's analysis of the density", "program": "our DFT code", "known_error": "In our tests on over 100 crystals, our DFT code's and VASP's mean charges of an element differed by 0.01 e in the median, and by about 0.3 e at most, in perchlorates, where our DFT code's match a calculation with all the electrons."}, "notes": ["Sites are numbered by element in the order of the structure's list, and are given only where an element's atoms differ by 0.05 e or more.", "A Bader charge is not an oxidation state: in a salt it's usually smaller, and in an alloy it also counts how the atoms share the space.", "Our own script averages the atoms' charges, and gives any maximum of the density on a bond between two like atoms of a non-metal or metalloid to those atoms.", "The values leave out spin–orbit coupling.", "The remaining notes are on the crystal's structure and ground state.", "Few compounds of Pa have been made, so a missing competing phase is likelier than usual.", "r²SCAN can choose the wrong magnetic order, or give one to a crystal that really has none."], "caution": "The crystal's structure or ground state is in some doubt; see the notes after the results.", "structure": {"cell": {"a": 9.545, "b": 6.883, "c": 6.808, "beta": 107.46}, "sites": [["Pa", "4i", 0.2204, 0, 0.1101], ["V", "4i", 0.3536, 0, 0.6996], ["O", "4i", 0.2505, 0, 0.4477], ["O", "4i", 0.4575, 0, 0.236], ["O", "8j", 0.2042, 0.311, 0.1487], ["F", "4i", 0.0176, 0, 0.8309]], "relaxed_in": "r²SCAN", "starting_structure": "a calculated one from the Alexandria database"}, "values": {"mean_charges_e": {"Pa": 3.11, "V": 2.14, "O": -1.13, "F": -0.74}, "charges_of_unlike_sites_e": {"O1": -1.07, "O2": -1.1, "O3": -1.17}, "mean_basin_volumes_Å3": {"Pa": 14.8, "V": 8.9, "O": 15.7, "F": 15.1}}, "ground_state": {"method": "r²SCAN", "program": "our DFT code", "energy_above_hull_meV_per_atom": 62, "magnetic_order": "antiferromagnetic"}, "notes_on_the_results": {"notes": ["The basins leave out 5% of the cell, where the density is under 0.001 electrons per bohr³.", "The remaining notes are on the crystal's structure and ground state.", "Without a U, the gap in r²SCAN of a compound with moments on an open d shell can be several times too narrow."]}, "run_times": {"this_property": ["Our DFT code, r²SCAN single point with Bader charges (14 atoms, 192 k-points, spin-polarised): 58 s on 16 vCPUs (AMD EPYC)."]}}